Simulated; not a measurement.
{"formula": "Li2La3AmSb2O12", "space_group": "P1", "property": "Bader charges", "method": {"name": "r²SCAN, with Bader's analysis of the density", "program": "our DFT code", "known_error": "In our tests on over 100 crystals, our DFT code's and VASP's mean charges of an element differed by 0.01 e in the median, and by about 0.3 e at most, in perchlorates, where our DFT code's match a calculation with all the electrons."}, "notes": ["A Bader charge is not an oxidation state: in a salt it's usually smaller, and in an alloy it also counts how the atoms share the space.", "Our own script averages the atoms' charges, and gives any maximum of the density on a bond between two like atoms of a non-metal or metalloid to those atoms.", "The values leave out spin–orbit coupling.", "The remaining notes are on the crystal's structure and ground state.", "Nearly all the compounds of Am from which the hull is built are copies of like elements' compounds, so a missing competing phase is likelier than usual.", "A partly filled 5f shell has several states in r²SCAN, and a calculation can end in one that is up to 0.1 eV per atom above the lowest, with another gap and another ranking of the magnetic orders. In our tests against measurement, r²SCAN bound trivalent americium too weakly, by about 0.8 eV for each Am atom, and tetravalent by 0.4. So it can make americium divalent where it really isn't.", "The ground state's moments on americium are the spins alone, without the orbital moments that spin–orbit coupling brings. In trivalent americium, the usual kind, the orbital moment cancels the spin, so americium may really have no moment.", "r²SCAN puts the filled 5f levels of americium too high and the empty ones too low, so the real gap may be much wider than r²SCAN's, as it was by 1.5 to 2 eV in our tests of three dioxides.", "The ground state's two gaps alone don't show whether spin–orbit coupling has inverted the bands.", "With spin–orbit coupling a gap in r²SCAN is usually too narrow, unless the bands are inverted, so it needn't be nearer the real one than the gap without.", "r²SCAN can choose the wrong magnetic order, or give one to a crystal that really has none."], "caution": "The crystal's structure or ground state is in some doubt; see the notes after the results.", "structure": {"cell": {"a": 5.598, "b": 5.74, "c": 7.943, "alpha": 89.97, "beta": 90.34, "gamma": 90.42}, "sites": [["Li", "1a", 0, 0, 0], ["Li", "1a", 0.496, 0.5021, 0.5064], ["La", "1a", 0.009, 0.5498, 0.2518], ["La", "1a", 0.4884, 0.0486, 0.2535], ["La", "1a", 0.9881, 0.454, 0.7542], ["Am", "1a", 0.5067, 0.9504, 0.7517], ["Sb", "1a", -0.0006, 0.001, 0.5053], ["Sb", "1a", 0.498, 0.5005, 1.0012], ["O", "1a", 0.098, 0.0294, 0.745], ["O", "1a", 0.1866, 0.2883, 0.4551], ["O", "1a", 0.2094, 0.3098, 0.0469], ["O", "1a", 0.2865, 0.8099, 0.4621], ["O", "1a", 0.3095, 0.7868, 0.0478], ["O", "1a", 0.4125, 0.5324, 0.7604], ["O", "1a", 0.5857, 0.4738, 0.2433], ["O", "1a", 0.6827, 0.2119, 0.952], ["O", "1a", 0.7102, 0.1877, 0.5526], ["O", "1a", 0.7855, 0.6941, 0.9593], ["O", "1a", 0.8073, 0.7167, 0.5532], ["O", "1a", 0.912, 0.9753, 0.2633]], "relaxed_in": "r²SCAN", "starting_structure": "a guess, made by putting other elements into another crystal's structure, with its cell estimated from like compounds, by learned potentials and a fit to DFT's volumes"}, "values": {"mean_charges_e": {"Li": 0.91, "La": 2.17, "Am": 2.12, "Sb": 3.0, "O": -1.37}, "mean_basin_volumes_Å3": {"Li": 3.1, "La": 17.9, "Am": 17.5, "Sb": 8.6, "O": 13.4}}, "ground_state": {"method": "r²SCAN", "program": "our DFT code", "energy_above_hull_meV_per_atom": 14, "magnetic_order": "ferromagnetic", "kind_of_order_is_decided_in_this_method": false}, "notes_on_the_results": {"notes": ["The remaining notes are on the crystal's structure and ground state.", "The magnetic order is undecided, since the lowest states are too close to rank with confidence."]}, "run_times": {"this_property": ["Our DFT code, r²SCAN single point with Bader charges (20 atoms, 160 k-points, spin-polarised): 4.1 min on 16 vCPUs (Intel Xeon)."]}}